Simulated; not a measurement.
{"formula": "Ba2AlSn2F11", "space_group": "P3_2", "property": "Mössbauer parameters", "of": {"nucleus": "119Sn"}, "method": {"name": "r²SCAN", "program": "dft", "known_error": "In our tests its isomer shifts missed 27 measured ones by 0.12 mm/s on average, and its splittings were typically a quarter off, and too large for tin(II)."}, "notes": ["The parameters are for atoms at rest. Velocities are for the γ ray of 23.87 keV. The splitting has the sign of eQVzz, for the excited level's tabulated quadrupole moment Q of −132 mb (Stone, IAEA, INDC(NDS)-0833, 2021). A site's number counts its element's sites in the structure's order.", "The isomer shift is against CaSnO₃ or SnO₂, from the density at the nucleus by a straight line that is fitted to the measured shifts of 27 sites. How well it ranks similar crystals hasn't been tested.", "Spin–orbit coupling is left out, which can move the gradients at and beside Sn. In our tests it moved some heavy elements' by next to nothing, and Bi's in Bi₂Se₃ by over half.", "The remaining notes are on the crystal's structure and ground state.", "The gap of a halide in r²SCAN is typically 25 to 35% too narrow, by our tests."], "values": {"sites": {"Sn1": {"isomer_shift_mm_per_s": 3.68, "quadrupole_splitting_mm_per_s": 1.56, "Vzz_1e21_V_per_m2": -18.6, "asymmetry": 0.32, "Vzz_axis": "at 55° to its shortest bond (to F)"}, "Sn2": {"isomer_shift_mm_per_s": 3.38, "quadrupole_splitting_mm_per_s": 2.1, "Vzz_1e21_V_per_m2": -25.1, "asymmetry": 0.26, "Vzz_axis": "at 39° to its shortest bond (to F)"}}, "mean_isomer_shift_mm_per_s": 3.53}, "structure": {"cell": {"a": 7.67, "c": 15.925}, "sites": [["Ba", "3a", 0.0129, 0.1819, 0], ["Ba", "3a", 0.4505, 0.0748, 0.8007], ["Al", "3a", 0.1267, 0.4751, 0.2079], ["Sn", "3a", 0.058, 0.3663, 0.7515], ["Sn", "3a", 0.3283, 0.2696, 0.5718], ["F", "3a", 0.0187, 0.4069, 0.3105], ["F", "3a", 0.0356, 0.7332, 0.7815], ["F", "3a", 0.0223, 0.1927, 0.5867], ["F", "3a", 0.0462, 0.1986, 0.2026], ["F", "3a", 0.1353, 0.1369, 0.7485], ["F", "3a", 0.1689, 0.6301, 0.5772], ["F", "3a", 0.1676, 0.7254, 0.214], ["F", "3a", 0.2131, 0.498, 0.1016], ["F", "3a", 0.3629, 0.2301, 0.0455], ["F", "3a", 0.4002, 0.1312, 0.196], ["F", "3a", 0.5145, 0.1335, 0.4985]], "relaxed_in": "r²SCAN", "starting_structure": "a calculated one from the Alexandria database"}, "ground_state": {"method": "r²SCAN", "program": "dft", "energy_above_hull_meV_per_atom": 57, "magnetic_order": "none"}, "notes_on_the_results": {"notes": ["By Löwdin's projections, Sn1's valence shell holds 1.74 s and 1.08 p electrons, of which the p orbital along the axis of Vzz holds 0.47 electrons, and the two across it 0.30 each on average; Sn2's valence shell holds 1.66 s and 1.16 p electrons, of which the p orbital along the axis of Vzz holds 0.54 electrons, and the two across it 0.31 each on average. These counts move charge from anions to cations, so they compare only between sites with like neighbours, and to about 0.03 electron. In our tests such counts followed large changes of a gradient, but not always those of about 10%. In a few test crystals an s electron was worth about +3.6 mm/s of shift, and a p electron −0.4.", "The remaining notes are on the crystal's structure and ground state.", "Another structure of this formula, one from the Materials Project in space group P3_2 too but with its atoms arranged differently, lies 9 meV per atom below the crystal."]}, "run_times": {"this_property": ["r²SCAN single point with electric field gradients (48 atoms, 75 k-points): 41 s on 16 vCPUs (Intel Xeon).", "r²SCAN single point (48 atoms, 75 k-points): 93 s on 16 vCPUs (Intel Xeon).", "Together these used 36 vCPU-minutes."]}}